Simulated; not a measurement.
{"formula": "Sr2NiIrO6", "space_group": "P1", "property": "a calculation that gave no result", "of": {"calculation": "magnetocrystalline anisotropy", "settings": {"functional": "r2SCAN", "self-consistent": false}}, "method": {"name": "magnetocrystalline anisotropy, for the crystal as relaxed in r²SCAN+U (U = 2.4 eV on Ni)", "program": "dft"}, "notes": ["The remaining notes are on the crystal's structure and ground state.", "The crystal's structure is within 0.1 Å of space group C2/m.", "With spin–orbit coupling a gap in r²SCAN+U is usually too narrow, so it needn't be nearer the real one than the gap without.", "The magnetic orders were compared without spin–orbit coupling, which is strong on Ir, and can change which is lowest.", "r²SCAN+U can choose the wrong magnetic order, or give one to a crystal that really has none."], "caution": "The crystal's structure or ground state is in some doubt; see the notes after the results.", "structure": {"cell": {"a": 5.537, "b": 5.543, "c": 5.554, "alpha": 60.86, "beta": 60.31, "gamma": 60.15}, "sites": [["Sr", "1a", 0, 0, 0], ["Sr", "1a", 0.4992, 0.506, 0.4954], ["Ni", "1a", 0.7492, 0.7511, 0.7495], ["Ir", "1a", 0.2497, 0.2521, 0.2484], ["O", "1a", 0.0096, 0.4417, 0.5451], ["O", "1a", 0.0411, 0.9766, 0.4595], ["O", "1a", 0.464, 0.5241, 0.0306], ["O", "1a", 0.4888, 0.0704, 0.9456], ["O", "1a", 0.5244, 0.9859, 0.4587], ["O", "1a", 0.9676, 0.5239, 0.0448]], "relaxed_in": "r²SCAN+U (U = 2.4 eV on Ni)", "starting_structure": "a calculated one from the Materials Project"}, "ground_state": {"method": "r²SCAN+U", "program": "dft", "energy_above_hull_meV_per_atom": 0, "magnetic_order": "antiferromagnetic"}, "notes_on_the_results": {"notes": ["The anisotropy is not settled, since the spins' response to spin–orbit coupling comes out unstable. An unstable response may be the method's fault, or the calculated collinear order may be no minimum.", "The remaining notes are on the crystal's structure and ground state.", "The crystal's relaxation began in space group I4/m with 10 atoms in the primitive cell, and didn't keep that symmetry.", "The crystal has moments on Ir, which has no U, and in our tests on such compounds the gap in r²SCAN+U was typically a third of HSE06's."]}, "run_times": {"this_calculation": ["r²SCAN single point with force-theorem magnetic anisotropy, stopped by an error, 3 runs (20 atoms, 75 k-points, spin-polarised): 83 s to 2.3 min each on 16 vCPUs (AMD EPYC), summing to 5.2 min."]}}